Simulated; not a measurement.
{"formula": "VMnRuAl", "space_group": "F-43m", "property": "plasma frequency and Fermi velocity", "method": {"name": "r²SCAN", "program": "The DFT code and BoltzTraP2 26.3.1", "known_error": "In our tests on 28 metals, its plasma frequencies missed the measured ones by 13% in the median and were mostly too high, most of all in the magnets Fe and FeSn, at 1.7 and 2.6 times the measured."}, "notes": ["BoltzTraP2 interpolated the bands from 145 irreducible k-points. The sums over the Fermi surface are at 300 K, without spin–orbit coupling. The plasma frequency is Drude's, unscreened. All electrons are taken to have one mean free path λ, which isn't calculated. Correlations that make electrons heavier are left out.", "These are the figures of the magnetic order that is given, and can change much with that order.", "The remaining notes are on the crystal's structure and ground state.", "r²SCAN can give a metal moments that are too large, or that the real one lacks, and can choose the wrong order."], "structure": {"cell": {"a": 5.916}, "sites": [["V", "4a", 0, 0, 0], ["Mn", "4c", 0.25, 0.25, 0.25], ["Ru", "4d", 0.75, 0.75, 0.75], ["Al", "4b", 0.5, 0.5, 0.5]], "relaxed_in": "r²SCAN", "starting_structure": "a calculated one from the Open Quantum Materials Database"}, "values": {"plasma_frequency_eV": 3.34, "rms_fermi_velocity_1e5_m_per_s": 3.15, "resistivity_times_mean_free_path_1e-16_ohm_m2": 15.4, "spin_polarisation_of_current_percent": -97}, "ground_state": {"method": "r²SCAN", "program": "dft", "energy_above_hull_meV_per_atom": 86, "magnetic_order": "ferrimagnetic"}, "notes_on_the_results": {"notes": ["The mean plasma frequency is 0.40 eV for the majority spin and 3.32 eV for the minority spin, which add in squares. In these sums the two spins have 0.02 and 0.54 states per eV and atom, with root-mean-square velocities of 1.99 and 3.18 × 10⁵ m/s. With one relaxation time, the current's spin polarisation is 97%, in favour of the minority spin."]}, "run_times": {"this_property": ["r²SCAN single point with band energies, 3 runs (4 atoms, 16×16×16 k-mesh, spin-polarised): from 20 s (bands at 56 k-points) to 36 s (bands at 320 k-points) on 4 vCPUs (AMD EPYC), summing to 76 s.", "BoltzTraP2, band interpolation and Boltzmann transport, 2 runs (4 atoms): 7 s (9 bands, 56 irreducible k-points) and 8 s (10 bands, 145 irreducible k-points) on 4 vCPUs (AMD EPYC).", "Together these used 6.1 vCPU-minutes."]}}